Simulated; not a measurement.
{"series": "Mg through openings in monolayer InSe", "what_changes": "the opening", "about": "These values are gathered from the members' own records, and the series may have further members that aren't given here. A pair of members is compared in the methods that have both. The methods disagree on it if two put it in opposite orders, each by more than any stated margin, and it's otherwise too close to tell if one is within that margin. Signs are counted likewise. A percentage is null where the mean size is within the margin. Agreement between methods doesn't show that they're right.", "quantities": [{"quantity": "the barrier for one neutral atom to pass through, from where it lands on the upper face (0 where it falls into the opening; a low one can hide a deep trap, as it leaves out the energy to get away), in eV", "methods_and_checks": ["Plane-wave PAW DFT in our DFT code, on a neutral, free-standing sheet. r²SCAN+rVV10 (in TaS₂ and NbS₂, rev-vdW-DF2) relaxed the minima and paths, which the learned potential PET-MAD-S 1.6 proposed, and the other functionals are single points at its structures. The barriers are unchecked, as we found no measured one for a metal's passage through a known opening. Against related measurements, mostly on supported sheets or bulk crystals, r²SCAN+rVV10 missed two of our marks. Taking a top under the free atom's energy plus 0.3 eV as passable, it gave 4 of 5 reported outcomes (3 of them inferred with DFT's help), but not the only one that was blocked, Au at bilayer silica. For K on graphene it gave a binding 46% (0.46 eV) stronger, and a height just over 7% lower, than those on graphite, against marks of 25% and 7%. It met our marks on 6 bond lengths in graphene's holes (1.2% off on average; 4 are EXAFS fits of N-doped carbon powders) and on adatoms' sites and magnetism (5 of 6 right, but not Co's site). The search can miss a lower path or minimum. A second one, with other random starts and twice the effort, moved 5 of 58 random cases' barriers by over 0.1 eV: one down by 0.4 eV (53%), and four up by 8 to 14%. Another learned potential led DFT to a barrier over 0.1 eV lower in 2 of 27 (by 4 to 5%), and to such a deeper minimum in 1 of 28 (by 7% of its binding). Cells about twice as large moved 10 barriers by 0.05 eV on average (1.5% of their mean, but 45% of the smallest), and their binding energies by up to 7%, though the cases that depend most on the k-mesh weren't among them. In 4 cases VASP, on the same structures, differed by up to 0.02 eV in the barrier (at most 8%) and up to 0.13 eV in the binding energy (29% of that one)."], "members": [{"member": "no defect", "note": "A trap lies on the path, out of which the atom has to climb about 1.3 eV in r²SCAN+rVV10, more than the barrier from above. The finer k-mesh moved r²SCAN+rVV10's binding energy from 0.59 to 0.49 eV, so it probably depends on the cell's size too. The finer k-mesh moved r²SCAN+rVV10's barrier from 0.98 to 0.76 eV, so it probably depends on the cell's size too.", "r²SCAN+rVV10": 0.76, "HSE06+rVV10": 0.75, "rev-vdW-DF2": 0.98, "RPBE": 0.97}, {"member": "one Se vacancy in the upper face", "note": "A trap lies on the path, out of which the atom has to climb about 1.4 eV in r²SCAN+rVV10, more than the barrier from above. On the way from below the atom meets a trap, out of which it has to climb about 1.0 eV in r²SCAN+rVV10, more than the barrier from that side. In r²SCAN+rVV10 the opening holds the atom 1.2 eV more tightly than the perfect sheet does, so getting away costs more than passing.", "r²SCAN+rVV10": 0.8, "HSE06+rVV10": 0.78, "rev-vdW-DF2": 0.64, "RPBE": 0.71}], "agreement": {"margin": 0.1, "all methods": {"on_each_member's_sign": {"agree": 2, "disagree": 0}, "on_each_pair's_order": {"agree": 0, "disagree": 0, "too_close_to_tell": 1}}, "HSE06+rVV10 against r²SCAN+rVV10": {"on_each_member's_sign": {"agree": 2, "disagree": 0}, "on_each_pair's_order": {"agree": 0, "disagree": 0, "too_close_to_tell": 1}, "mean_difference": -0.015, "mean_absolute_difference_as_percent_of_the_mean_size": 1.9, "mean_absolute_difference_in_changes_between_members_as_percent_of_their_mean_size": null}, "rev-vdW-DF2 against r²SCAN+rVV10": {"on_each_member's_sign": {"agree": 2, "disagree": 0}, "on_each_pair's_order": {"agree": 0, "disagree": 0, "too_close_to_tell": 1}, "mean_difference": 0.03, "mean_absolute_difference_as_percent_of_the_mean_size": 24.4, "mean_absolute_difference_in_changes_between_members_as_percent_of_their_mean_size": null}, "RPBE against r²SCAN+rVV10": {"on_each_member's_sign": {"agree": 2, "disagree": 0}, "on_each_pair's_order": {"agree": 0, "disagree": 0, "too_close_to_tell": 1}, "mean_difference": 0.06, "mean_absolute_difference_as_percent_of_the_mean_size": 19.2, "mean_absolute_difference_in_changes_between_members_as_percent_of_their_mean_size": null}}}, {"quantity": "the atom's binding energy in the deepest minimum that was found at the opening with the sheet's atoms in their places, from the free atom (positive where it binds), in eV", "methods_and_checks": ["Plane-wave PAW DFT in our DFT code, on a neutral, free-standing sheet. r²SCAN+rVV10 (in TaS₂ and NbS₂, rev-vdW-DF2) relaxed the minima and paths, which the learned potential PET-MAD-S 1.6 proposed, and the other functionals are single points at its structures. The barriers are unchecked, as we found no measured one for a metal's passage through a known opening. Against related measurements, mostly on supported sheets or bulk crystals, r²SCAN+rVV10 missed two of our marks. Taking a top under the free atom's energy plus 0.3 eV as passable, it gave 4 of 5 reported outcomes (3 of them inferred with DFT's help), but not the only one that was blocked, Au at bilayer silica. For K on graphene it gave a binding 46% (0.46 eV) stronger, and a height just over 7% lower, than those on graphite, against marks of 25% and 7%. It met our marks on 6 bond lengths in graphene's holes (1.2% off on average; 4 are EXAFS fits of N-doped carbon powders) and on adatoms' sites and magnetism (5 of 6 right, but not Co's site). The search can miss a lower path or minimum. A second one, with other random starts and twice the effort, moved 5 of 58 random cases' barriers by over 0.1 eV: one down by 0.4 eV (53%), and four up by 8 to 14%. Another learned potential led DFT to a barrier over 0.1 eV lower in 2 of 27 (by 4 to 5%), and to such a deeper minimum in 1 of 28 (by 7% of its binding). Cells about twice as large moved 10 barriers by 0.05 eV on average (1.5% of their mean, but 45% of the smallest), and their binding energies by up to 7%, though the cases that depend most on the k-mesh weren't among them. In 4 cases VASP, on the same structures, differed by up to 0.02 eV in the barrier (at most 8%) and up to 0.13 eV in the binding energy (29% of that one)."], "members": [{"member": "no defect", "note": "In r²SCAN+rVV10 a minimum with an atom of the sheet out of its place lies 0.28 eV deeper. The finer k-mesh moved r²SCAN+rVV10's binding energy from 0.59 to 0.49 eV, so it probably depends on the cell's size too. The finer k-mesh moved r²SCAN+rVV10's barrier from 0.98 to 0.76 eV, so it probably depends on the cell's size too.", "r²SCAN+rVV10": 0.49, "HSE06+rVV10": 0.34, "rev-vdW-DF2": 0.27, "RPBE": -0.02}, {"member": "one Se vacancy in the upper face", "note": "In r²SCAN+rVV10 a minimum with an atom of the sheet out of its place lies 0.97 eV deeper. In its deepest minimum the guest has opened a bond of the sheet, and pushed one In 1.9 Å from its site. That minimum still counts, as each atom keeps at least half of its bonds.", "r²SCAN+rVV10": 1.41, "HSE06+rVV10": 1.24, "rev-vdW-DF2": 1.17, "RPBE": 0.8}], "agreement": {"margin": 0.1, "all methods": {"on_each_member's_sign": {"agree": 1, "disagree": 0, "too_close_to_tell": 1}, "on_each_pair's_order": {"agree": 1, "disagree": 0}}, "HSE06+rVV10 against r²SCAN+rVV10": {"on_each_member's_sign": {"agree": 2, "disagree": 0}, "on_each_pair's_order": {"agree": 1, "disagree": 0}, "mean_difference": -0.16, "mean_absolute_difference_as_percent_of_the_mean_size": 16.8, "mean_absolute_difference_in_changes_between_members_as_percent_of_their_mean_size": 2.2}, "rev-vdW-DF2 against r²SCAN+rVV10": {"on_each_member's_sign": {"agree": 2, "disagree": 0}, "on_each_pair's_order": {"agree": 1, "disagree": 0}, "mean_difference": -0.23, "mean_absolute_difference_as_percent_of_the_mean_size": 24.2, "mean_absolute_difference_in_changes_between_members_as_percent_of_their_mean_size": 2.2}, "RPBE against r²SCAN+rVV10": {"on_each_member's_sign": {"agree": 1, "disagree": 0, "too_close_to_tell": 1}, "on_each_pair's_order": {"agree": 1, "disagree": 0}, "mean_difference": -0.56, "mean_absolute_difference_as_percent_of_the_mean_size": 58.9, "mean_absolute_difference_in_changes_between_members_as_percent_of_their_mean_size": 10.9}}}]}